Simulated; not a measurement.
{"formula": "Dy2S3", "space_group": "Pnma", "property": "Bader charges", "method": {"name": "r²SCAN, with Bader's analysis of the density", "program": "our DFT code", "known_error": "In our tests on ten compounds of lanthanides with 4f in the core, our DFT code's charge on the lanthanide was 0.03 to 0.08 e higher than VASP's, and no other element's differed by more."}, "notes": ["A Bader charge is not an oxidation state: in a salt it's usually smaller, and in an alloy it also counts how the atoms share the space.", "Our own script averages the atoms' charges, and gives any maximum of the density on a bond between two like atoms of a non-metal or metalloid to those atoms.", "The remaining notes are on the crystal's structure and ground state.", "A real form can lie above another if it is made at high pressure or temperature. DFT can also misrank two forms, as r²SCAN puts rutile above anatase, and hcp Co above bcc.", "Dy is calculated as trivalent, with its 4f electrons held in the core, so their moment and levels are left out. Its PAW file is pslibrary's, regenerated with an added f projector that was set by agreement with VASP."], "caution": "The crystal's structure or ground state is in some doubt; see the notes after the results.", "structure": {"cell": {"a": 10.617, "b": 3.862, "c": 10.468}, "sites": [["Dy", "4c", 0.0102, 0.25, 0.1866], ["Dy", "4c", 0.1918, 0.25, 0.5039], ["S", "4c", 0.1191, 0.25, 0.9444], ["S", "4c", 0.2727, 0.25, 0.1955], ["S", "4c", 0.4539, 0.25, 0.873]], "relaxed_in": "r²SCAN", "starting_structure": "a measured one from the Crystallography Open Database"}, "values": {"mean_charges_e": {"Dy": 1.95, "S": -1.3}, "mean_basin_volumes_Å3": {"Dy": 15.4, "S": 25.5}}, "ground_state": {"method": "r²SCAN", "program": "our DFT code", "energy_above_hull_meV_per_atom": 7, "magnetic_order_without_4f_moments": "none"}, "notes_on_the_results": {"notes": ["The remaining notes are on the crystal's structure and ground state.", "The crystal lies 7 meV per atom above another structure of this formula, one built by analogy with a form of Tm₂S₃, in space group Ia-3.", "At its size, the gap in r²SCAN is typically 20 to 40% too narrow, by our tests, and can be under half the real one."]}, "run_times": {"this_property": ["Our DFT code, r²SCAN single point with Bader charges (20 atoms, 90 k-points): 40 s on 4 vCPUs (AMD EPYC)."]}}